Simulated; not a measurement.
{"formula": "RbCeTe4", "space_group": "P4/nbm", "property": "orbital make-up of the electronic states", "method": {"name": "r²SCAN+rVV10, with Löwdin's projections of the states", "program": "our DFT code", "known_error": "In our tests on 61 crystals, our DFT code and VASP agreed within 0.05 eV on a centre and 1 point on a share nine times in ten, but another choice of orbitals often changes a share by 10 to 60% of itself, and typically moves a centre by 0.1 eV, or by 0.3 for an early metal's d and 0.7 for a metal's p."}, "notes": ["Our DFT code projects the states on free atoms' orbitals, made orthogonal by Löwdin's method, and our own script averages over energy, so counts and shares are approximate.", "A shell's centre is the mean energy of the middle 80% of its filled states, over all its element's atoms, and its marks are the means around their 10% and 90% points. Its count includes its share of the bonds, so a formally empty shell has one too.", "Energies are from the valence-band top, and states are counted down to −12 eV, or −17 for Rb 4p, Ce 5d, Te 5s and Te 5p. A shell may have gaps between its marks, so its centre is a mean and needn't be a level. Weight in a distant band can pull a mark far out, and the centre too.", "The shares of the highest filled and the lowest empty state are means over any states that are degenerate with them. Those within 0.3 eV can differ, since a flatter band nearby can outweigh that state.", "The rest of the states lies in shells that aren't named, such as most elements' outer s, or in no orbital, as between the atoms. Most metals' empty p shells aren't projected on, so their neighbours' counts and shares take in part of that weight.", "The d shell of Ce is wide enough to take in part of the neighbours' states, so its weight in the filled states can be too high.", "These states are calculated without spin–orbit coupling, which would split Ce 4f, Rb 4p and Te 5p.", "The remaining notes are on the crystal's structure and ground state.", "r²SCAN leaves the 4f electron of trivalent Ce at the Fermi level, which can make an insulator a metal. A partly filled 4f shell has several states in r²SCAN, and a calculation can end in one that is up to 0.1 eV per atom above the lowest.", "Beside the open 4f shell of trivalent Ce, Eu or Yb, the gap in r²SCAN+rVV10 usually opens at the 4f levels, and was 4 to 8 times too narrow in our tests on five oxides.", "r²SCAN+rVV10 can choose the wrong magnetic order, or give one to a crystal that really has none."], "caution": "The crystal's structure or ground state is in some doubt; see the notes after the results.", "values": {"filled_shells": {"Rb 4p": {"electrons_per_atom": 6.0, "centre_eV": -11.57, "lower_mark_eV": -11.8, "upper_mark_eV": -11.4}, "Ce 5d": {"electrons_per_atom": 1.9, "centre_eV": null, "lower_mark_eV": null, "upper_mark_eV": -1.1}, "Ce 4f": {"electrons_per_atom": 1.2, "centre_eV": -0.19, "lower_mark_eV": -1.5, "upper_mark_eV": 0.0}, "Te 5s": {"electrons_per_atom": 1.8, "centre_eV": -11.06, "lower_mark_eV": -12.4, "upper_mark_eV": -9.0}, "Te 5p": {"electrons_per_atom": 4.4, "centre_eV": -2.59, "lower_mark_eV": -4.7, "upper_mark_eV": -1.1}}, "shares_within_0.3_eV_of_the_valence_band_top_percent": {"Ce 4f": 89, "Te 5p": 9, "Ce 5d": 1, "the rest": 1}, "shares_within_0.3_eV_of_the_conduction_band_bottom_percent": {"Ce 4f": 52, "Te 5p": 32, "Ce 5d": 9, "Te 5s": 3, "the rest": 3}, "shares_of_the_highest_filled_state_percent": {"Ce 4f": 90, "Te 5p": 9, "Ce 5d": 1, "the rest": 1}, "shares_of_the_lowest_empty_state_percent": {"Te 5p": 51, "Ce 5d": 20, "Ce 4f": 15, "Te 5s": 8, "the rest": 6}}, "structure": {"origin_choice": 2, "cell": {"a": 6.968, "c": 9.049}, "sites": [["Rb", "2a", 0.25, 0.25, 0], ["Ce", "2b", 0.25, 0.25, 0.5], ["Te", "8m", 0.1082, 0.8918, 0.2899]], "relaxed_in": "r²SCAN+rVV10", "starting_structure": "a calculated one from the Open Quantum Materials Database"}, "ground_state": {"method": "r²SCAN+rVV10", "program": "our DFT code", "energy_above_hull_meV_per_atom": 5, "magnetic_order": "antiferromagnetic", "kind_of_order_is_decided_in_this_method": false}, "notes_on_the_results": {"notes": ["Part of Ce 5d lies far down, among the s bands, which pull its lower mark down to −9.7 eV, and can pull its centre too, which comes out at −3.05 eV, so neither is given as a value.", "The highest energy at which Rb 4p holds most of the states is −11.40 eV, and the next band begins 0.95 eV above that.", "The remaining notes are on the crystal's structure and ground state.", "The magnetic order is undecided, since the lowest states are too close to rank with confidence.", "The gap depends on the order: in r²SCAN+rVV10 and on the same k-points, another state, with a net moment of 1.0 μB per formula unit, has a gap that is 0.07 eV narrower.", "An earlier run with moments ended about 38 meV per atom below the ground state that is given, in a state of the electrons that the final runs didn't find again. So the crystal's energy is probably too high by about that, and the differences between its magnetic orders are in doubt."]}, "run_times": {"this_property": ["Our DFT code, r²SCAN+rVV10 single point with density of states (24 atoms, 60 k-points, 192-point k-mesh for the density of states, spin-polarised): 16 min on 16 vCPUs (Intel Xeon)."]}}